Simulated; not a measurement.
{"formula": "AgHg2GaS4", "space_group": "I-42m", "property": "point defect", "of": {"defect": "Hg on Ga's site"}, "method": {"name": "HSE06 supercell at one k-point, with the atoms held where r²SCAN left them after a search in PBEsol, and corrected for its size", "program": "VASP 6.6.1, with our DFT code for the band gap and the permittivities, and pydefect 0.10.1 for the correction", "known_error": "This sort of defect wasn't checked systematically, but donors' levels deeper than 0.1 eV were 0.3 eV from measured ones on average, and anion vacancies' 0.5 eV."}, "notes": ["Charges from +3 to −1 were calculated, in a supercell of 48 atoms whose images lie 10.8 Å apart. There, at one mean-value k-point, away from Γ, VASP relaxed 17 defect structures with PBEsol, and then, with r²SCAN, the best at each charge that the defect held. A relaxation stops, often at its first step in the second functional, once it is predicted to gain under 4 meV more in the first or 8 meV in the second, and that gain is counted. One that runs out of steps may have up to 50 meV left. The size correction (after Kumagai and Oba) uses a static permittivity of 13.5 to 19.1 by axis, from our DFT code's perturbation theory with r²SCAN. That functional gives this crystal a direct gap of only 0.53 eV, so the permittivity is a rough one, from a coarse k-mesh that avoids the points of high symmetry.", "VASP then ran HSE06 on three of the defect's structures and on the perfect cell, with the atoms held. Those are the states that were stable in r²SCAN or might become so, and the hybrid hasn't tested any other charge. The valence-band top is the perfect cell's highest level, moved by r²SCAN's step from its k-point to the true top, and the gap of 1.2 eV is HSE06's by our DFT code. These values leave out spin–orbit coupling, which hardly changes the ground state's gap.", "This Hg has no valence electron left to give once the defect's charge is −1, so at +1 the further holes are on the host's atoms. Only the nearest neighbours are listed, so longer bonds may be left out.", "The remaining notes are on the crystal's structure and ground state.", "r²SCAN puts Cu's and Ag's filled d levels too high, so such a compound's gap is typically 0.6 to 1.1 eV too narrow, and can close."], "values": {"host_band_gap_eV": 1.19, "stable_charges": [1, -1], "transition_levels": [{"charges": "+1/-1", "above_valence_band_eV": 0.39, "below_conduction_band_eV": 0.8}]}, "structure": {"cell": {"a": 5.841, "c": 11.124}, "sites": [["Ag", "2a", 0, 0, 0], ["Hg", "4d", 0, 0.5, 0.25], ["Ga", "2b", 0, 0, 0.5], ["S", "8i", 0.2304, 0.2304, 0.3856]], "relaxed_in": "r²SCAN", "starting_structure": "a calculated one, made by putting other elements into a structure from the Materials Project or the Crystallography Open Database and relaxing it with the learned potential PET-OMat"}, "ground_state": {"method": "r²SCAN", "program": "our DFT code", "energy_above_hull_meV_per_atom": 18, "magnetic_order": "none"}, "notes_on_the_results": {"notes": ["As the Fermi level rises through the gap, the defect's charge goes from +1 to −1. (+1/−1) lies 0.39 eV above the valence-band top and 0.80 eV below the conduction-band bottom. It takes more than one electron at once (negative U), and there the charge 0 lies 0.11 eV higher.", "Counting from the valence-band top, the study from r²SCAN's energies, in the same gap, has (+1/−1) at 0.36 eV.", "At a charge of −1, it has 4 S at 2.55 Å, where Ga had 4 S at 2.29 Å. At a charge of +1, it has 3 S at 2.38 to 2.85 Å, where Ga had 4 S at 2.29 Å (of which 1 S is now 2.98 Å away), and lies 1.3 Å off the site, and 2 S atoms have moved 0.7 to 0.9 Å off their sites, and two S have formed a bond of 2.10 Å."]}, "run_times": {"this_property": ["Our DFT code, HSE06 single point with band energies (8 atoms, 75 k-points, bands at 1 k-point): 32 s on 16 vCPUs (AMD EPYC).", "Our DFT code, r²SCAN single point with band energies (8 atoms, 5×5×5 k-mesh, bands at 4 k-points): 8 s on 4 vCPUs (AMD EPYC).", "Our DFT code, r²SCAN DFPT permittivity and Born charges with their ground state (8 atoms, 75 k-points): 8.0 min on 4 vCPUs (AMD EPYC).", "Our DFT code, r²SCAN DFPT Γ-point phonons with their ground state (8 atoms, 75 k-points): 7.8 min on 16 vCPUs (AMD EPYC).", "pydefect, finite-size charge corrections, 18 runs: 2 to 3 s each on 4 vCPUs, summing to 37 s.", "Its runs, timed or not, include those on the perfect crystal, and the semilocal search for the defect's structures."]}}